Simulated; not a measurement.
{"formula": "Ti2Pd2InBi", "space_group": "I-42d", "property": "Bader charges", "method": {"name": "r²SCAN, with Bader's analysis of the density", "program": "our DFT code", "known_error": "In our tests on over 100 crystals, our DFT code's and VASP's mean charges of an element differed by 0.01 e in the median, and by about 0.3 e at most, in perchlorates, where our DFT code's match a calculation with all the electrons."}, "notes": ["A Bader charge is not an oxidation state: in a salt it's usually smaller, and in an alloy it also counts how the atoms share the space.", "Our own script averages the atoms' charges, and gives any maximum of the density on a bond between two like atoms of a non-metal or metalloid to those atoms.", "The values leave out spin–orbit coupling.", "The remaining notes are on the crystal's structure and ground state.", "Without spin–orbit coupling, the gap in r²SCAN of a compound of Pb, Bi or Po can be far wider than the real one, as it is in PbTe and Bi₂Te₃."], "values": {"mean_charges_e": {"Ti": 1.43, "Pd": -1.36, "In": 0.09, "Bi": -0.22}, "mean_basin_volumes_Å3": {"Ti": 12.2, "Pd": 23.5, "In": 22.4, "Bi": 27.8}}, "structure": {"cell": {"a": 6.236, "c": 12.52}, "sites": [["Ti", "8c", 0, 0, 0.2439], ["Pd", "8d", 0.2456, 0.25, 0.125], ["In", "4a", 0, 0, 0], ["Bi", "4b", 0, 0, 0.5]], "relaxed_in": "r²SCAN", "starting_structure": "a calculated one from the Open Quantum Materials Database"}, "ground_state": {"method": "r²SCAN", "program": "our DFT code", "energy_above_hull_meV_per_atom": 31, "magnetic_order": "none"}, "run_times": {"this_property": ["Our DFT code, r²SCAN single point with Bader charges (12 atoms, 147 k-points): 22 s on 4 vCPUs (AMD EPYC)."]}}